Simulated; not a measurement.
{"series": "Binding of NH₃, to give Bi(III) with n × ammonia, at a net charge of +3", "what_changes": "the number of ligands, n", "about": "These values are gathered from the members' own records, and the series may have further members that aren't given here. A pair of members is compared in the methods that have both. The methods disagree on it if two put it in opposite orders, each by more than any stated margin, and it's otherwise too close to tell if one is within that margin. Signs are counted likewise. A percentage is null where the mean size is within the margin. Agreement between methods doesn't show that they're right.", "quantities": [{"quantity": "log₁₀ K of binding, with 12 outer waters", "methods_and_checks": ["Single points in def2-TZVPD and SMD water, with any CCSD(T) in a local approximation (DLPNO) and near its basis limit, on B3LYP-D4's structures and vibrations of the lowest forms that a learned potential proposed, at 25 °C. Any CCSD(T) has ωB97M-V's outer waters. All methods share their arrangements, which scatter by about 6 kJ/mol a solute, so small differences between members may be chance. Against 553 binding constants that were measured, or follow from measured constants, ωB97M-V's values with 12 outer waters were 2.5 powers of ten off on average (50% of their mean size), with a mean error of +1.8. The other methods' average misses were: PBE0-D3(BJ) 3.3, r²SCAN-D4 2.9, CCSD(T) 2.5 (on 131). Between like-charged cases that differ only in the ion or the ligand, the 2741 changes were off by 67% of their measured mean size, and 92% of the 1754 of a power of ten or more had the right sign. Within one oxidation state, the 2708 changes were off by 67% of their measured mean size, and 92% of the 1736 of a power of ten or more had the right sign. The check of ωB97M-V, whose marks were 2 powers of ten, 50% and 85%, was missed."], "members": [{"member": "n = 1", "note": "[Bi(H₂O)₈]³⁺ + NH₃ ⇌ [Bi(NH₃)(H₂O)₇]³⁺ + H₂O.", "ωB97M-V": 6.0, "PBE0-D3(BJ)": 6.1, "r²SCAN-D4": 5.4, "CCSD(T)": 6.4}, {"member": "n = 2", "note": "[Bi(NH₃)(H₂O)₇]³⁺ + NH₃ ⇌ [Bi(NH₃)₂(H₂O)₆]³⁺ + H₂O.", "ωB97M-V": 2.5, "PBE0-D3(BJ)": 2.9, "r²SCAN-D4": 1.6, "CCSD(T)": 2.7}, {"member": "n = 3", "note": "[Bi(NH₃)₂(H₂O)₆]³⁺ + NH₃ ⇌ [Bi(NH₃)₃(H₂O)₅]³⁺ + H₂O.", "ωB97M-V": 1.9, "PBE0-D3(BJ)": 1.4, "r²SCAN-D4": 1.0, "CCSD(T)": 2.3}, {"member": "n = 4", "note": "[Bi(NH₃)₃(H₂O)₅]³⁺ + NH₃ ⇌ [Bi(NH₃)₄(H₂O)₄]³⁺ + H₂O.", "ωB97M-V": 4.7, "PBE0-D3(BJ)": 5.7, "r²SCAN-D4": 4.5, "CCSD(T)": 4.8}, {"member": "n = 5", "note": "[Bi(NH₃)₄(H₂O)₄]³⁺ + NH₃ ⇌ [Bi(NH₃)₅(H₂O)₃]³⁺ + H₂O.", "ωB97M-V": -0.4, "PBE0-D3(BJ)": -0.2, "r²SCAN-D4": -0.4}, {"member": "n = 6", "note": "[Bi(NH₃)₅(H₂O)₃]³⁺ + NH₃ ⇌ [Bi(NH₃)₆(H₂O)₂]³⁺ + H₂O.", "ωB97M-V": 1.7, "PBE0-D3(BJ)": 1.4, "r²SCAN-D4": 0.8}], "agreement": {"margin": 0.5, "all methods": {"on_each_member's_sign": {"agree": 5, "disagree": 0, "too_close_to_tell": 1}, "on_each_pair's_order": {"agree": 12, "disagree": 0, "too_close_to_tell": 3}}, "PBE0-D3(BJ) against ωB97M-V": {"on_each_member's_sign": {"agree": 5, "disagree": 0, "too_close_to_tell": 1}, "on_each_pair's_order": {"agree": 13, "disagree": 0, "too_close_to_tell": 2}, "mean_difference": 0.15, "mean_absolute_difference_as_percent_of_the_mean_size": 14.5, "mean_absolute_difference_in_changes_between_members_as_percent_of_their_mean_size": 23.3}, "r²SCAN-D4 against ωB97M-V": {"on_each_member's_sign": {"agree": 5, "disagree": 0, "too_close_to_tell": 1}, "on_each_pair's_order": {"agree": 14, "disagree": 0, "too_close_to_tell": 1}, "mean_difference": -0.583, "mean_absolute_difference_as_percent_of_the_mean_size": 20.3, "mean_absolute_difference_in_changes_between_members_as_percent_of_their_mean_size": 16.6}, "CCSD(T) against ωB97M-V": {"on_each_member's_sign": {"agree": 4, "disagree": 0}, "on_each_pair's_order": {"agree": 5, "disagree": 0, "too_close_to_tell": 1}, "mean_difference": 0.275, "mean_absolute_difference_as_percent_of_the_mean_size": 7.3, "mean_absolute_difference_in_changes_between_members_as_percent_of_their_mean_size": 7.6}}}, {"quantity": "log₁₀ K of binding, with no outer waters", "methods_and_checks": ["Single points in def2-TZVPD and SMD water, with any CCSD(T) in a local approximation (DLPNO) and near its basis limit, on B3LYP-D4's structures and vibrations of the lowest forms that a learned potential proposed, at 25 °C. Each species' form was chosen by ωB97M-V, allowing for outer waters, and so needn't be its lowest without them, or in another method. Against 553 binding constants that were measured, or follow from measured constants, ωB97M-V's values with no outer waters were 9.3 powers of ten off on average (185% of their mean size), with a mean error of +9.3. The other methods' average misses were: PBE0-D3(BJ) 10.0, r²SCAN-D4 10.1, LC-ωPBE-D3(BJ) 10.4, CCSD(T) 9.1 (on 188). Between like-charged cases that differ only in the ion or the ligand, the 2741 changes were off by 121% of their measured mean size, and 93% of the 1754 of a power of ten or more had the right sign. Within one oxidation state, the 2708 changes were off by 120% of their measured mean size, and 93% of the 1736 of a power of ten or more had the right sign. The check of ωB97M-V, whose marks were 2 powers of ten, 50% and 85%, was missed."], "members": [{"member": "n = 1", "note": "[Bi(H₂O)₈]³⁺ + NH₃ ⇌ [Bi(NH₃)(H₂O)₇]³⁺ + H₂O.", "ωB97M-V": 4.5, "PBE0-D3(BJ)": 5.5, "r²SCAN-D4": 4.8, "LC-ωPBE-D3(BJ)": 5.4, "CCSD(T)": 4.9}, {"member": "n = 2", "note": "[Bi(NH₃)(H₂O)₇]³⁺ + NH₃ ⇌ [Bi(NH₃)₂(H₂O)₆]³⁺ + H₂O.", "ωB97M-V": 4.7, "PBE0-D3(BJ)": 5.7, "r²SCAN-D4": 4.8, "LC-ωPBE-D3(BJ)": 5.6, "CCSD(T)": 4.9}, {"member": "n = 3", "note": "[Bi(NH₃)₂(H₂O)₆]³⁺ + NH₃ ⇌ [Bi(NH₃)₃(H₂O)₅]³⁺ + H₂O.", "ωB97M-V": 4.1, "PBE0-D3(BJ)": 4.9, "r²SCAN-D4": 4.0, "LC-ωPBE-D3(BJ)": 5.1, "CCSD(T)": 4.4}, {"member": "n = 4", "note": "[Bi(NH₃)₃(H₂O)₅]³⁺ + NH₃ ⇌ [Bi(NH₃)₄(H₂O)₄]³⁺ + H₂O.", "ωB97M-V": 3.5, "PBE0-D3(BJ)": 4.6, "r²SCAN-D4": 4.0, "LC-ωPBE-D3(BJ)": 4.3, "CCSD(T)": 3.6}, {"member": "n = 5", "note": "[Bi(NH₃)₄(H₂O)₄]³⁺ + NH₃ ⇌ [Bi(NH₃)₅(H₂O)₂]³⁺ + 2 H₂O.", "ωB97M-V": 2.1, "PBE0-D3(BJ)": 3.3, "r²SCAN-D4": 2.3, "LC-ωPBE-D3(BJ)": 3.4, "CCSD(T)": 2.8}, {"member": "n = 6", "note": "[Bi(NH₃)₅(H₂O)₂]³⁺ + NH₃ ⇌ [Bi(NH₃)₆(H₂O)]³⁺ + H₂O.", "ωB97M-V": 0.8, "PBE0-D3(BJ)": 1.9, "r²SCAN-D4": 1.5, "LC-ωPBE-D3(BJ)": 1.5, "CCSD(T)": 1.2}], "agreement": {"margin": 0.5, "all methods": {"on_each_member's_sign": {"agree": 6, "disagree": 0}, "on_each_pair's_order": {"agree": 11, "disagree": 0, "too_close_to_tell": 4}}, "PBE0-D3(BJ) against ωB97M-V": {"on_each_member's_sign": {"agree": 6, "disagree": 0}, "on_each_pair's_order": {"agree": 12, "disagree": 0, "too_close_to_tell": 3}, "mean_difference": 1.03, "mean_absolute_difference_as_percent_of_the_mean_size": 31.5, "mean_absolute_difference_in_changes_between_members_as_percent_of_their_mean_size": 8.8}, "r²SCAN-D4 against ωB97M-V": {"on_each_member's_sign": {"agree": 6, "disagree": 0}, "on_each_pair's_order": {"agree": 12, "disagree": 0, "too_close_to_tell": 3}, "mean_difference": 0.283, "mean_absolute_difference_as_percent_of_the_mean_size": 9.6, "mean_absolute_difference_in_changes_between_members_as_percent_of_their_mean_size": 19.4}, "LC-ωPBE-D3(BJ) against ωB97M-V": {"on_each_member's_sign": {"agree": 6, "disagree": 0}, "on_each_pair's_order": {"agree": 12, "disagree": 0, "too_close_to_tell": 3}, "mean_difference": 0.933, "mean_absolute_difference_as_percent_of_the_mean_size": 28.4, "mean_absolute_difference_in_changes_between_members_as_percent_of_their_mean_size": 13.2}, "CCSD(T) against ωB97M-V": {"on_each_member's_sign": {"agree": 6, "disagree": 0}, "on_each_pair's_order": {"agree": 12, "disagree": 0, "too_close_to_tell": 3}, "mean_difference": 0.35, "mean_absolute_difference_as_percent_of_the_mean_size": 10.7, "mean_absolute_difference_in_changes_between_members_as_percent_of_their_mean_size": 13.6}}}, {"quantity": "the product's shortest bond from the centre to that ligand, in Å", "methods_and_checks": ["B3LYP-D4 in C-PCM water, with no outer waters. Each species' form was chosen by ωB97M-V, allowing for outer waters, and so needn't be its lowest without them, or in another method."], "members": [{"member": "n = 1", "note": "In [Bi(NH₃)(H₂O)₇]³⁺.", "B3LYP-D4": 2.43}, {"member": "n = 2", "note": "In [Bi(NH₃)₂(H₂O)₆]³⁺.", "B3LYP-D4": 2.439}, {"member": "n = 3", "note": "In [Bi(NH₃)₃(H₂O)₅]³⁺.", "B3LYP-D4": 2.422}, {"member": "n = 4", "note": "In [Bi(NH₃)₄(H₂O)₄]³⁺.", "B3LYP-D4": 2.407}, {"member": "n = 5", "note": "In [Bi(NH₃)₅(H₂O)₂]³⁺.", "B3LYP-D4": 2.399}, {"member": "n = 6", "note": "In [Bi(NH₃)₆(H₂O)]³⁺.", "B3LYP-D4": 2.486}]}]}